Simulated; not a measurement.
{"formula": "K3AgMgCl6", "space_group": "R-3m", "property": "electric field gradients and quadrupole couplings", "method": {"name": "r²SCAN+rVV10", "program": "dft", "known_error": "In our tests on 74 crystals, 83 quadrupole couplings of various elements lay typically 10% from the measured ones, and within 25% four times in five, though small ones can be far off."}, "notes": ["The gradients are for atoms at rest. Vzz is the tensor's principal value of largest size. A coupling is the size of eQVzz/h, for the isotope's tabulated quadrupole moment Q (Stone, IAEA, INDC(NDS)-0833, 2021).", "The remaining notes are on the crystal's structure and ground state.", "r²SCAN+rVV10 puts Cu's and Ag's filled d levels too high, so such a compound's gap is typically 1 to 2 eV too narrow, and can close."], "values": {"sites": {"K": {"Vzz_1e21_V_per_m2": -2.23, "asymmetry": 0.6, "isotope": "39K", "quadrupole_coupling_size_MHz": 3.25, "highest_NQR_line_MHz": 1.72}, "Ag": {"Vzz_1e21_V_per_m2": -2.59, "asymmetry": 0.0}, "Mg": {"Vzz_1e21_V_per_m2": -0.046, "asymmetry": 0.0, "isotope": "25Mg", "quadrupole_coupling_size_MHz": 0.219, "highest_NQR_line_MHz": 0.066}, "Cl": {"Vzz_1e21_V_per_m2": -2.46, "asymmetry": 0.11, "Vzz_axis": "at right angles to c", "isotope": "35Cl", "quadrupole_coupling_size_MHz": 4.86, "highest_NQR_line_MHz": 2.44}}}, "structure": {"cell": {"a": 12.653, "c": 6.698}, "sites": [["K", "9d", 0.5, 0, 0.5], ["Ag", "3b", 0, 0, 0.5], ["Mg", "3a", 0, 0, 0], ["Cl", "18h", 0.0928, 0.9072, 0.2214]], "relaxed_in": "r²SCAN+rVV10", "starting_structure": "a calculated one, made by putting other elements into a structure from the Materials Project or the Crystallography Open Database and relaxing it with the learned potential PET-OMat"}, "ground_state": {"method": "r²SCAN+rVV10", "program": "dft", "energy_above_hull_meV_per_atom": 72, "magnetic_order": "none"}, "notes_on_the_results": {"notes": ["Among the atoms of Cl, Vzz lies along 3 different directions.", "By Löwdin's projections, Cl's p orbital along the axis of Vzz holds 1.94 electrons, and the two across it 1.90 each on average. These counts move charge from anions to cations, so they compare only between sites with like neighbours, and to about 0.03 electron. In our tests an imbalance of under 0.2 electron followed the gradient poorly."]}, "run_times": {"this_property": ["r²SCAN+rVV10 single point with electric field gradients (11 atoms, 135 k-points): 35 s on 4 vCPUs (Intel Xeon).", "r²SCAN+rVV10 single point (11 atoms, 135 k-points): 39 s on 4 vCPUs (Intel Xeon).", "Together these used 4.9 vCPU-minutes."]}}